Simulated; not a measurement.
{"material": "Sc₂Pt on Si(110)", "family": "metallic compounds on silicon and germanium", "design": {"semiconductor": "Si", "face": "(110)", "contact": "Sc2Pt"}, "name": "Sc₂Pt on Si(110)", "semiconductor": "Si", "semiconductor_face": "(110)", "contact": "Sc2Pt", "contact_structure": "relaxed from COD 2106085", "contact_space_group": "Pnma", "spin": "none, so any magnetic order is left out", "terminating_element": null, "segregated_element": null, "method": "Periodic cells of alternating semiconductor and contact, each with two interfaces and its own orientation of the contact, which takes the strain. The learned potential PET-MAD chose each cell's endings and arrangement. Our DFT code then relaxed all but the semiconductor's middle in r²SCAN (PAW, 480 eV). A barrier joins r²SCAN's Fermi level to the bulk's HSE06 band edges through the electrostatic potential in that middle, with spin–orbit coupling in the valence edge. It and the interface energy are means of the cell's two interfaces. The interface energy is against the bulk semiconductor and the strained contact, whose strain energy is the learned potential's, at the chemical potentials given, and against the pure element for any added atoms. A relaxation has settled once its forces are under 0.12 eV/Å and the next step promises under 0.03 eV, or once they are under 0.35 eV/Å and two steps have gained under 0.03 eV.", "check_against_measurements": {"summary": "This method failed its comparison with measurements on such contacts. Against published barriers of 12 compound contacts on Si and Ge, half of them sputtered nitrides and most with one reading, it was 0.30 eV off (root mean square). The difference between two contacts was 0.36 eV off, which is worse than the 0.26 eV of predicting none, and had the right sign in only 7 of 18 pairs that differ by 0.2 eV or more. Three of the nitrides, including the worst miss, had an amorphous layer at the interface, which the calculation lacks, but it fails without them too. SiGe and interface energies are unchecked. So these values are this method's, and aren't known to be a real contact's.", "properties": {}}, "notes": ["every interface is clean and at 0 K; the search lets the outer 3 to 4 Å of each crystal mix, which for a reactive metal can take up most or all of the contact, as that may be only 11 Å thick", "the search is short and can miss the lowest arrangement, and the barriers have no image lowering or band bending", "the k-mesh is shifted to leave out the zone's centre, so states at a band's very edge aren't sampled; a negative barrier means that the Fermi level lies in the band, and its size is rough", "VASP supplied the band edges' small steps from the k-mesh to the true extrema, and the spin–orbit shift"], "caution": "Some of these results are doubtful; see the notes after them.", "electron_barrier_eV": 0.21, "hole_barrier_eV": 0.91, "hse06_band_gap_eV": 1.12, "interface_energy_J_per_m2": 0.1, "values_are": "means over the cells", "cells_without_a_result": 0, "barrier_standard_error_eV": 0.08, "barrier_standard_error_is": "from the 0.14 eV by which such a contact's cells usually scatter", "chemical_potentials_against_the_elements_eV": {"Si": 0.0, "Sc": -0.81, "Pt": -1.61}, "cells": [{"contact_face": "(011)", "contact_strains_percent": [0.8, 0.6], "area_angstrom2": 62.8, "formula": "Pt12Sc26Si84", "electron_barrier_eV": 0.2, "hole_barrier_eV": 0.92, "interface_energy_J_per_m2": 0.04, "rough_electron_barriers_at_the_semiconductors_upper_and_lower_faces_from_the_field_in_its_middle_eV": [0.14, 0.26], "k_mesh": [4, 4, 1], "largest_force_eV_per_angstrom": 0.081, "relaxation_settled": true, "thickest_mixed_layer_angstrom": 2.7, "contact_atoms": 38, "contact_atoms_over_3.6_angstrom_from_the_semiconductors": 15, "structure_from_the_learned_potential": {"lattice_angstrom": [[3.846, 5.44, 0.0], [-7.693, 5.44, 0.0], [-2.504, -0.742, 38.199]], "species": ["Sc", "Pt", "Pt", "Sc", "Si", "Pt", "Sc", "Pt", "Si", "Sc", "Sc", "Sc", "Si", "Si", "Sc", "Si", "Si", "Si", "Si", "Si", "Si", "Si", "Si", "Si", "Si", "Si", "Si", "Si", "Si", "Si", "Si", "Si", "Si", "Si", "Si", "Si", "Si", "Si", "Si", "Si", "Si", "Si", "Si", "Si", "Si", "Si", "Si", "Si", "Si", "Si", "Si", "Si", "Si", "Si", "Si", "Si", "Si", "Si", "Si", "Si", "Si", "Si", "Si", "Si", "Si", "Si", "Si", "Si", "Si", "Si", "Si", "Si", "Si", "Si", "Si", "Si", "Si", "Si", "Si", "Si", "Si", "Si", "Si", "Si", "Si", "Si", "Si", "Si", "Si", "Sc", "Si", "Si", "Si", "Si", "Sc", "Si", "Sc", "Si", "Sc", "Sc", "Pt", "Pt", "Sc", "Sc", "Pt", "Pt", "Sc", "Sc", "Sc", "Sc", "Sc", "Sc", "Pt", "Pt", "Pt", "Pt", "Sc", "Sc", "Sc", "Sc", "Sc", "Sc"], "cartesian_positions_angstrom": [[-2.113, 7.148, -15.088], [-4.439, 3.817, -15.011], [-0.443, 0.898, -15.012], [0.932, 3.184, -14.815], [-2.987, 9.788, -14.156], [-0.537, 5.189, -13.883], [-2.153, 3.041, -13.837], [-4.436, 7.818, -13.731], [-2.912, 5.852, -12.885], [2.502, 5.379, -12.639], [-5.668, 5.835, -12.31], [-0.397, 6.89, -11.856], [-0.071, 4.086, -11.714], [1.972, 2.948, -11.582], [-2.993, 8.542, -11.506], [-3.794, 4.113, -11.438], [-1.869, 2.628, -11.276], [-7.574, 5.401, -9.905], [-5.735, 6.927, -9.647], [-0.059, 5.347, -9.613], [-1.909, 6.842, -9.59], [-3.824, 5.492, -9.535], [1.939, 6.639, -9.494], [-3.792, 9.579, -7.822], [-3.864, 4.071, -7.661], [1.966, 2.786, -7.703], [-0.024, 4.034, -7.679], [-1.946, 2.681, -7.646], [-1.921, 8.159, -7.665], [-1.932, 6.803, -5.754], [-5.754, 6.819, -5.79], [-1.92, 1.334, -5.743], [-3.844, 5.441, -5.756], [0.02, 0.001, -5.818], [-0.014, 5.438, -5.772], [-3.846, 4.08, -3.846], [-3.846, 9.519, -3.846], [0.0, 4.08, -3.846], [-1.923, 8.159, -3.846], [1.923, 2.72, -3.846], [-1.923, 2.72, -3.846], [-1.923, 6.8, -1.923], [-5.77, 6.8, -1.923], [-1.923, 1.36, -1.923], [-3.846, 5.44, -1.923], [0.0, 0.0, -1.923], [0.0, 5.44, -1.923], [-3.846, 4.08, 0.0], [-3.846, 9.519, 0.0], [0.0, 4.08, 0.0], [-1.923, 8.159, 0.0], [1.923, 2.72, 0.0], [-1.923, 2.72, 0.0], [-1.923, 6.8, 1.923], [-5.77, 6.8, 1.923], [-1.923, 1.36, 1.923], [-3.846, 5.44, 1.923], [0.0, 0.0, 1.923], [0.0, 5.44, 1.923], [-3.846, 4.08, 3.846], [-3.846, 9.519, 3.846], [0.0, 4.08, 3.846], [-1.923, 8.159, 3.846], [1.923, 2.72, 3.846], [-1.923, 2.72, 3.846], [-1.929, 6.791, 5.775], [-5.76, 6.797, 5.751], [-1.936, 1.352, 5.77], [-3.851, 5.428, 5.786], [0.003, 0.009, 5.775], [-0.009, 5.426, 5.774], [1.953, 2.76, 7.633], [-0.025, 4.049, 7.688], [-3.876, 4.052, 7.714], [-1.951, 2.695, 7.704], [-1.946, 8.131, 7.717], [-3.813, 9.545, 7.713], [-5.734, 6.843, 9.534], [1.878, 6.729, 9.592], [0.021, 0.085, 9.612], [-0.05, 5.389, 9.606], [-1.935, 6.765, 9.645], [-3.841, 5.38, 9.676], [1.887, 2.928, 11.301], [-3.836, 9.632, 11.537], [-0.154, 4.078, 11.549], [-3.745, 3.837, 11.556], [-2.037, 8.093, 11.586], [-1.89, 2.433, 11.61], [-5.344, 5.898, 12.26], [-0.664, 5.463, 13.404], [-3.243, 7.239, 13.512], [2.018, 6.512, 13.609], [-2.989, 4.89, 13.665], [1.897, 3.662, 13.8], [-3.238, 10.085, 13.846], [-0.631, 8.168, 14.178], [0.426, 1.519, 14.242], [-1.227, 3.372, 15.225], [-5.032, 5.92, 15.327], [0.554, 5.824, 15.496], [-3.229, 8.443, 15.601], [3.041, 5.187, 16.465], [-1.797, 6.478, 16.642], [-3.334, 4.345, 16.693], [0.641, 1.926, 16.724], [-4.649, 7.597, 17.876], [-2.716, 2.003, 17.762], [0.172, 4.262, 18.063], [-5.737, 4.073, 18.026], [-2.812, 4.997, 19.263], [0.228, 1.179, 19.266], [2.587, 4.455, 19.272], [-1.215, 7.172, 19.277], [-1.328, 3.108, 20.614], [-5.138, 5.886, 20.509], [-3.437, 8.054, 20.612], [1.052, 6.302, 20.631], [1.182, 3.215, 21.526], [-4.42, 3.494, 21.549], [-1.649, 5.484, 22.202], [-7.645, 5.438, 22.313]]}, "structure_relaxed_in_r2scan": {"lattice_angstrom": [[3.846, 5.44, 0.0], [-7.693, 5.44, 0.0], [-2.456, -0.744, 38.21]], "species": ["Sc", "Pt", "Pt", "Sc", "Si", "Pt", "Sc", "Pt", "Si", "Sc", "Sc", "Sc", "Si", "Si", "Sc", "Si", "Si", "Si", "Si", "Si", "Si", "Si", "Si", "Si", "Si", "Si", "Si", "Si", "Si", "Si", "Si", "Si", "Si", "Si", "Si", "Si", "Si", "Si", "Si", "Si", "Si", "Si", "Si", "Si", "Si", "Si", "Si", "Si", "Si", "Si", "Si", "Si", "Si", "Si", "Si", "Si", "Si", "Si", "Si", "Si", "Si", "Si", "Si", "Si", "Si", "Si", "Si", "Si", "Si", "Si", "Si", "Si", "Si", "Si", "Si", "Si", "Si", "Si", "Si", "Si", "Si", "Si", "Si", "Si", "Si", "Si", "Si", "Si", "Si", "Sc", "Si", "Si", "Si", "Si", "Sc", "Si", "Sc", "Si", "Sc", "Sc", "Pt", "Pt", "Sc", "Sc", "Pt", "Pt", "Sc", "Sc", "Sc", "Sc", "Sc", "Sc", "Pt", "Pt", "Pt", "Pt", "Sc", "Sc", "Sc", "Sc", "Sc", "Sc"], "cartesian_positions_angstrom": [[-2.109, 7.17, -15.062], [-4.432, 3.835, -14.931], [-0.475, 0.917, -15.014], [0.92, 3.187, -14.87], [-3.009, 9.808, -14.178], [-0.49, 5.21, -13.866], [-2.127, 3.037, -13.826], [-4.485, 7.86, -13.742], [-2.92, 5.842, -12.89], [2.492, 5.366, -12.657], [-5.677, 5.837, -12.352], [-0.406, 6.893, -11.84], [-0.053, 4.067, -11.718], [1.991, 2.951, -11.555], [-2.965, 8.524, -11.511], [-3.811, 4.123, -11.427], [-1.87, 2.641, -11.266], [-7.574, 5.391, -9.908], [-5.74, 6.908, -9.647], [-0.072, 5.327, -9.617], [-1.922, 6.837, -9.578], [-3.823, 5.483, -9.519], [1.939, 6.626, -9.497], [-3.789, 9.577, -7.819], [-3.862, 4.064, -7.648], [1.974, 2.774, -7.711], [-0.018, 4.021, -7.678], [-1.946, 2.67, -7.652], [-1.921, 8.152, -7.657], [-1.931, 6.798, -5.75], [-5.752, 6.819, -5.788], [-1.918, 1.334, -5.741], [-3.843, 5.436, -5.752], [0.02, -0.0, -5.816], [-0.011, 5.433, -5.776], [-3.846, 4.08, -3.846], [-3.846, 9.519, -3.846], [0.0, 4.08, -3.846], [-1.923, 8.159, -3.846], [1.923, 2.72, -3.846], [-1.923, 2.72, -3.846], [-1.923, 6.8, -1.923], [-5.77, 6.8, -1.923], [-1.923, 1.36, -1.923], [-3.846, 5.44, -1.923], [0.0, 0.0, -1.923], [0.0, 5.44, -1.923], [-3.846, 4.08, 0.0], [-3.846, 9.519, 0.0], [0.0, 4.08, 0.0], [-1.923, 8.159, 0.0], [1.923, 2.72, 0.0], [-1.923, 2.72, 0.0], [-1.923, 6.8, 1.923], [-5.77, 6.8, 1.923], [-1.923, 1.36, 1.923], [-3.846, 5.44, 1.923], [0.0, 0.0, 1.923], [0.0, 5.44, 1.923], [-3.846, 4.08, 3.846], [-3.846, 9.519, 3.846], [0.0, 4.08, 3.846], [-1.923, 8.159, 3.846], [1.923, 2.72, 3.846], [-1.923, 2.72, 3.846], [-1.922, 6.797, 5.78], [-5.752, 6.8, 5.746], [-1.932, 1.355, 5.77], [-3.844, 5.428, 5.782], [0.009, 0.012, 5.773], [-0.006, 5.426, 5.771], [1.963, 2.768, 7.62], [-0.017, 4.052, 7.684], [-3.867, 4.06, 7.713], [-1.945, 2.694, 7.702], [-1.936, 8.134, 7.724], [-3.801, 9.553, 7.715], [-5.73, 6.858, 9.509], [1.89, 6.73, 9.586], [0.035, 0.084, 9.621], [-0.04, 5.38, 9.606], [-1.918, 6.776, 9.658], [-3.824, 5.391, 9.667], [1.902, 2.94, 11.266], [-3.829, 9.626, 11.553], [-0.152, 4.057, 11.54], [-3.726, 3.852, 11.539], [-2.042, 8.086, 11.622], [-1.891, 2.434, 11.603], [-5.391, 5.874, 12.233], [-0.576, 5.457, 13.389], [-3.373, 7.29, 13.5], [1.922, 6.572, 13.622], [-2.982, 4.96, 13.616], [1.894, 3.621, 13.77], [-3.213, 10.046, 13.889], [-0.637, 8.208, 14.192], [0.367, 1.484, 14.219], [-1.227, 3.404, 15.221], [-5.062, 5.924, 15.34], [0.532, 5.781, 15.55], [-3.272, 8.409, 15.642], [3.039, 5.2, 16.484], [-1.819, 6.477, 16.684], [-3.394, 4.315, 16.631], [0.638, 1.953, 16.687], [-4.674, 7.608, 17.908], [-2.737, 2.035, 17.768], [0.205, 4.279, 18.077], [-5.757, 4.05, 18.085], [-2.857, 5.022, 19.231], [0.216, 1.185, 19.237], [2.626, 4.444, 19.297], [-1.207, 7.141, 19.316], [-1.36, 3.123, 20.61], [-5.158, 5.91, 20.557], [-3.423, 8.001, 20.652], [1.093, 6.314, 20.63], [1.173, 3.186, 21.514], [-4.39, 3.532, 21.557], [-1.608, 5.496, 22.159], [-7.548, 5.404, 22.283]]}}, {"contact_face": "(001)", "contact_strains_percent": [4.8, 0.8], "area_angstrom2": 62.8, "formula": "Pt20Sc39Si77", "electron_barrier_eV": 0.11, "hole_barrier_eV": 1.01, "interface_energy_J_per_m2": 0.1, "depth_of_the_deepest_atom_whose_bonding_differs_from_the_bulks_angstrom": 3.9, "k_mesh": [4, 4, 1], "largest_force_eV_per_angstrom": 0.077, "relaxation_settled": true, "thickest_mixed_layer_angstrom": 3.8, "contact_atoms": 59, "contact_atoms_over_3.6_angstrom_from_the_semiconductors": 33, "structure_from_the_learned_potential": {"lattice_angstrom": [[3.846, 5.44, 0.0], [-7.693, 5.44, 0.0], [-1.949, 2.231, 42.664]], "species": ["Pt", "Pt", "Sc", "Sc", "Sc", "Pt", "Sc", "Pt", "Sc", "Sc", "Si", "Sc", "Si", "Si", "Pt", "Si", "Si", "Si", "Sc", "Si", "Si", "Si", "Si", "Si", "Si", "Si", "Si", "Si", "Si", "Si", "Si", "Si", "Si", "Si", "Si", "Si", "Si", "Si", "Si", "Si", "Si", "Si", "Si", "Si", "Si", "Si", "Si", "Si", "Si", "Si", "Si", "Si", "Si", "Si", "Si", "Si", "Si", "Si", "Si", "Si", "Si", "Si", "Si", "Si", "Si", "Si", "Si", "Si", "Si", "Si", "Si", "Si", "Si", "Si", "Si", "Si", "Si", "Si", "Si", "Si", "Si", "Si", "Si", "Si", "Si", "Sc", "Sc", "Si", "Si", "Sc", "Pt", "Sc", "Pt", "Si", "Si", "Pt", "Sc", "Si", "Sc", "Sc", "Pt", "Sc", "Sc", "Pt", "Sc", "Sc", "Pt", "Pt", "Sc", "Sc", "Sc", "Sc", "Pt", "Pt", "Sc", "Sc", "Sc", "Sc", "Pt", "Pt", "Sc", "Sc", "Sc", "Sc", "Pt", "Pt", "Sc", "Sc", "Sc", "Sc", "Pt", "Pt", "Sc", "Sc", "Sc", "Sc"], "cartesian_positions_angstrom": [[-0.643, 5.015, -15.724], [-4.761, 7.7, -15.665], [0.85, 7.185, -15.496], [-3.251, 9.894, -15.431], [-2.391, 6.879, -14.538], [-4.56, 3.65, -14.339], [1.496, 4.203, -13.938], [-0.808, 1.039, -13.78], [-1.819, 3.976, -13.6], [-5.546, 6.342, -13.444], [-2.392, 8.853, -12.656], [-0.088, 6.982, -12.054], [-4.121, 10.298, -11.959], [-3.947, 4.361, -11.94], [-2.832, 6.564, -11.859], [-1.306, 2.226, -11.713], [-5.519, 8.364, -11.594], [0.1, 4.083, -11.52], [-2.045, 9.271, -10.104], [-3.856, 5.539, -9.715], [-0.023, 0.233, -9.652], [-5.721, 6.994, -9.641], [1.852, 6.858, -9.61], [-1.798, 6.648, -9.57], [0.081, 5.317, -9.538], [-3.817, 9.56, -7.745], [-3.875, 4.109, -7.761], [-1.948, 2.77, -7.7], [-1.917, 8.103, -7.653], [-5.723, 8.187, -7.643], [0.032, 4.036, -7.61], [-1.934, 6.763, -5.738], [-5.751, 6.803, -5.757], [-1.923, 1.372, -5.787], [-3.869, 5.423, -5.788], [0.02, 0.016, -5.789], [0.011, 5.447, -5.751], [-3.846, 4.08, -3.846], [-3.846, 9.519, -3.846], [0.0, 4.08, -3.846], [-1.923, 8.159, -3.846], [1.923, 2.72, -3.846], [-1.923, 2.72, -3.846], [-1.923, 6.8, -1.923], [-5.77, 6.8, -1.923], [-1.923, 1.36, -1.923], [-3.846, 5.44, -1.923], [0.0, 0.0, -1.923], [0.0, 5.44, -1.923], [-3.846, 4.08, 0.0], [-3.846, 9.519, 0.0], [0.0, 4.08, 0.0], [-1.923, 8.159, 0.0], [1.923, 2.72, 0.0], [-1.923, 2.72, 0.0], [-1.923, 6.8, 1.923], [-5.77, 6.8, 1.923], [-1.923, 1.36, 1.923], [-3.846, 5.44, 1.923], [0.0, 0.0, 1.923], [0.0, 5.44, 1.923], [-3.846, 4.08, 3.846], [-3.846, 9.519, 3.846], [0.0, 4.08, 3.846], [-1.923, 8.159, 3.846], [1.923, 2.72, 3.846], [-1.923, 2.72, 3.846], [-1.912, 6.793, 5.766], [-5.799, 6.771, 5.744], [-1.921, 1.362, 5.755], [-3.847, 5.443, 5.818], [-0.022, -0.023, 5.798], [0.009, 5.46, 5.736], [-1.921, 2.744, 7.666], [-1.926, 8.196, 7.64], [0.009, 4.078, 7.619], [-3.871, 9.47, 7.712], [-5.775, 8.097, 7.666], [-3.849, 4.134, 7.82], [2.063, 6.483, 9.314], [-0.121, 5.54, 9.462], [-5.796, 6.673, 9.524], [-2.115, 7.026, 9.64], [-3.759, 10.604, 9.765], [-3.857, 5.416, 9.92], [0.024, 2.954, 10.332], [-3.461, 2.7, 10.399], [1.164, 5.424, 11.524], [-2.263, 8.556, 11.519], [-4.751, 7.311, 12.008], [-4.336, 9.948, 12.028], [-1.679, 5.539, 11.977], [-4.292, 4.553, 12.252], [-1.621, 2.851, 12.481], [0.304, 1.312, 12.572], [0.264, 7.112, 13.03], [0.58, 3.742, 13.548], [-3.546, 6.012, 14.088], [-1.896, 8.499, 14.271], [2.311, 6.038, 14.453], [-4.65, 8.713, 14.949], [-2.426, 3.693, 15.047], [-6.127, 6.483, 15.07], [-0.941, 5.875, 15.197], [0.763, 4.111, 16.521], [-3.173, 6.712, 16.631], [-0.728, 1.882, 16.628], [-4.736, 4.509, 16.52], [0.037, 7.257, 17.208], [-3.679, 9.945, 17.164], [-1.789, 4.433, 18.353], [-5.799, 7.226, 18.393], [1.036, 4.497, 19.128], [-2.745, 7.257, 19.176], [-1.274, 1.228, 19.157], [-5.054, 4.019, 19.14], [-0.44, 6.454, 20.469], [-4.318, 9.147, 20.445], [-2.739, 3.21, 20.527], [-6.628, 5.914, 20.49], [0.09, 3.237, 21.228], [-3.65, 5.906, 21.232], [2.082, 5.934, 22.42], [-1.794, 8.641, 22.38], [-0.862, 5.884, 23.083], [-4.689, 8.618, 23.069], [-2.419, 3.658, 23.216], [-6.241, 6.425, 23.085], [0.668, 3.978, 24.413], [-3.191, 6.643, 24.429], [-0.853, 1.761, 24.582], [-4.751, 4.486, 24.509], [-0.014, 7.119, 25.268], [-3.743, 9.909, 25.165], [-1.796, 4.454, 26.558], [-5.826, 7.145, 26.175]]}, "structure_relaxed_in_r2scan": {"lattice_angstrom": [[3.846, 5.44, 0.0], [-7.693, 5.44, 0.0], [-2.017, 2.245, 42.687]], "species": ["Pt", "Pt", "Sc", "Sc", "Sc", "Pt", "Sc", "Pt", "Sc", "Sc", "Si", "Sc", "Si", "Si", "Pt", "Si", "Si", "Si", "Sc", "Si", "Si", "Si", "Si", "Si", "Si", "Si", "Si", "Si", "Si", "Si", "Si", "Si", "Si", "Si", "Si", "Si", "Si", "Si", "Si", "Si", "Si", "Si", "Si", "Si", "Si", "Si", "Si", "Si", "Si", "Si", "Si", "Si", "Si", "Si", "Si", "Si", "Si", "Si", "Si", "Si", "Si", "Si", "Si", "Si", "Si", "Si", "Si", "Si", "Si", "Si", "Si", "Si", "Si", "Si", "Si", "Si", "Si", "Si", "Si", "Si", "Si", "Si", "Si", "Si", "Si", "Sc", "Sc", "Si", "Si", "Sc", "Pt", "Sc", "Pt", "Si", "Si", "Pt", "Sc", "Si", "Sc", "Sc", "Pt", "Sc", "Sc", "Pt", "Sc", "Sc", "Pt", "Pt", "Sc", "Sc", "Sc", "Sc", "Pt", "Pt", "Sc", "Sc", "Sc", "Sc", "Pt", "Pt", "Sc", "Sc", "Sc", "Sc", "Pt", "Pt", "Sc", "Sc", "Sc", "Sc", "Pt", "Pt", "Sc", "Sc", "Sc", "Sc"], "cartesian_positions_angstrom": [[-0.705, 4.995, -15.799], [-4.783, 7.678, -15.668], [0.831, 7.11, -15.443], [-3.203, 9.862, -15.456], [-2.397, 6.868, -14.536], [-4.544, 3.614, -14.336], [1.509, 4.154, -13.966], [-0.808, 1.04, -13.731], [-1.769, 3.946, -13.661], [-5.5, 6.342, -13.475], [-2.354, 8.843, -12.631], [-0.136, 6.952, -12.003], [-4.095, 10.278, -11.94], [-3.886, 4.276, -11.947], [-2.856, 6.517, -11.887], [-1.392, 2.242, -11.697], [-5.552, 8.372, -11.581], [0.056, 4.053, -11.52], [-1.997, 9.297, -10.093], [-3.85, 5.534, -9.711], [-0.036, 0.227, -9.655], [-5.712, 7.006, -9.633], [1.851, 6.859, -9.585], [-1.808, 6.67, -9.586], [0.059, 5.315, -9.542], [-3.815, 9.564, -7.734], [-3.884, 4.111, -7.745], [-1.956, 2.776, -7.688], [-1.923, 8.1, -7.647], [-5.73, 8.197, -7.639], [0.025, 4.048, -7.608], [-1.938, 6.766, -5.741], [-5.754, 6.812, -5.755], [-1.921, 1.375, -5.785], [-3.875, 5.422, -5.788], [0.021, 0.016, -5.787], [0.007, 5.454, -5.748], [-3.846, 4.08, -3.846], [-3.846, 9.519, -3.846], [0.0, 4.08, -3.846], [-1.923, 8.159, -3.846], [1.923, 2.72, -3.846], [-1.923, 2.72, -3.846], [-1.923, 6.8, -1.923], [-5.77, 6.8, -1.923], [-1.923, 1.36, -1.923], [-3.846, 5.44, -1.923], [0.0, 0.0, -1.923], [0.0, 5.44, -1.923], [-3.846, 4.08, 0.0], [-3.846, 9.519, 0.0], [0.0, 4.08, 0.0], [-1.923, 8.159, 0.0], [1.923, 2.72, 0.0], [-1.923, 2.72, 0.0], [-1.923, 6.8, 1.923], [-5.77, 6.8, 1.923], [-1.923, 1.36, 1.923], [-3.846, 5.44, 1.923], [0.0, 0.0, 1.923], [0.0, 5.44, 1.923], [-3.846, 4.08, 3.846], [-3.846, 9.519, 3.846], [0.0, 4.08, 3.846], [-1.923, 8.159, 3.846], [1.923, 2.72, 3.846], [-1.923, 2.72, 3.846], [-1.911, 6.802, 5.772], [-5.795, 6.791, 5.752], [-1.916, 1.374, 5.765], [-3.849, 5.451, 5.809], [-0.017, -0.016, 5.8], [0.012, 5.463, 5.731], [-1.926, 2.756, 7.661], [-1.929, 8.203, 7.662], [-0.002, 4.086, 7.607], [-3.866, 9.505, 7.734], [-5.765, 8.121, 7.67], [-3.838, 4.163, 7.817], [2.051, 6.483, 9.293], [-0.115, 5.559, 9.448], [-5.758, 6.654, 9.491], [-2.152, 7.041, 9.658], [-3.764, 10.667, 9.779], [-3.85, 5.414, 9.908], [0.081, 2.926, 10.286], [-3.496, 2.675, 10.37], [1.116, 5.377, 11.526], [-2.273, 8.524, 11.567], [-4.725, 7.297, 11.983], [-4.369, 9.947, 11.985], [-1.638, 5.523, 11.942], [-4.298, 4.559, 12.213], [-1.598, 2.874, 12.407], [0.328, 1.27, 12.541], [0.31, 7.151, 13.034], [0.614, 3.66, 13.521], [-3.529, 5.996, 14.065], [-1.845, 8.488, 14.286], [2.314, 6.033, 14.443], [-4.662, 8.715, 14.922], [-2.413, 3.656, 15.027], [-6.125, 6.483, 15.093], [-0.934, 5.844, 15.15], [0.753, 4.095, 16.519], [-3.206, 6.669, 16.607], [-0.733, 1.849, 16.645], [-4.794, 4.473, 16.509], [0.059, 7.198, 17.173], [-3.728, 9.965, 17.159], [-1.819, 4.422, 18.386], [-5.801, 7.198, 18.418], [1.031, 4.5, 19.105], [-2.764, 7.235, 19.136], [-1.283, 1.229, 19.179], [-5.069, 4.0, 19.132], [-0.428, 6.478, 20.451], [-4.312, 9.16, 20.43], [-2.734, 3.229, 20.564], [-6.61, 5.924, 20.527], [0.114, 3.25, 21.211], [-3.65, 5.931, 21.188], [2.102, 5.948, 22.469], [-1.769, 8.679, 22.422], [-0.842, 5.899, 23.048], [-4.671, 8.651, 23.05], [-2.412, 3.669, 23.241], [-6.236, 6.436, 23.116], [0.673, 3.963, 24.429], [-3.205, 6.65, 24.374], [-0.861, 1.763, 24.618], [-4.751, 4.482, 24.59], [-0.047, 7.1, 25.246], [-3.746, 9.894, 25.162], [-1.891, 4.464, 26.563], [-5.79, 7.072, 26.197]]}}, {"contact_face": "(001)", "contact_strains_percent": [-1.2, -4.9], "area_angstrom2": 83.7, "formula": "Pt27Sc54Si100", "electron_barrier_eV": 0.33, "hole_barrier_eV": 0.79, "interface_energy_J_per_m2": 0.16, "rough_electron_barriers_at_the_semiconductors_upper_and_lower_faces_from_the_field_in_its_middle_eV": [0.4, 0.26], "depth_of_the_deepest_atom_whose_bonding_differs_from_the_bulks_angstrom": 3.9, "k_mesh": [4, 4, 1], "largest_force_eV_per_angstrom": 0.049, "relaxation_settled": true, "thickest_mixed_layer_angstrom": 2.1, "contact_atoms": 81, "contact_atoms_over_3.6_angstrom_from_the_semiconductors": 54, "structure_from_the_learned_potential": {"lattice_angstrom": [[7.693, 0.0, 0.0], [0.0, 10.879, 0.0], [1.973, 3.318, 42.367]], "species": ["Sc", "Sc", "Pt", "Pt", "Sc", "Pt", "Sc", "Sc", "Si", "Sc", "Sc", "Sc", "Si", "Si", "Pt", "Si", "Pt", "Pt", "Sc", "Sc", "Si", "Si", "Si", "Si", "Si", "Si", "Si", "Si", "Si", "Si", "Si", "Si", "Si", "Si", "Si", "Si", "Si", "Si", "Si", "Si", "Si", "Si", "Si", "Si", "Si", "Si", "Si", "Si", "Si", "Si", "Si", "Si", "Si", "Si", "Si", "Si", "Si", "Si", "Si", "Si", "Si", "Si", "Si", "Si", "Si", "Si", "Si", "Si", "Si", "Si", "Si", "Si", "Si", "Si", "Si", "Si", "Si", "Si", "Si", "Si", "Si", "Si", "Si", "Si", "Si", "Si", "Si", "Si", "Si", "Si", "Si", "Si", "Si", "Si", "Si", "Si", "Si", "Si", "Si", "Si", "Si", "Si", "Si", "Si", "Si", "Si", "Si", "Si", "Si", "Si", "Si", "Si", "Si", "Si", "Si", "Sc", "Sc", "Si", "Sc", "Sc", "Sc", "Pt", "Sc", "Sc", "Pt", "Sc", "Pt", "Sc", "Sc", "Sc", "Pt", "Pt", "Pt", "Sc", "Sc", "Sc", "Sc", "Sc", "Sc", "Pt", "Pt", "Pt", "Sc", "Sc", "Sc", "Sc", "Sc", "Sc", "Pt", "Pt", "Pt", "Sc", "Sc", "Sc", "Sc", "Sc", "Sc", "Pt", "Pt", "Pt", "Sc", "Sc", "Sc", "Sc", "Sc", "Sc", "Pt", "Pt", "Pt", "Sc", "Sc", "Sc", "Sc", "Sc", "Sc", "Pt", "Pt", "Pt", "Sc", "Sc", "Sc"], "cartesian_positions_angstrom": [[0.317, 9.947, -14.099], [3.047, 6.842, -14.105], [7.364, 4.28, -14.231], [2.392, 1.08, -14.15], [5.189, 2.704, -14.076], [5.318, 8.133, -13.944], [2.205, 3.84, -13.412], [0.195, 6.786, -13.123], [2.498, 10.28, -12.385], [5.201, 10.683, -12.228], [5.035, 5.5, -11.96], [0.362, 1.461, -11.827], [3.137, 1.76, -11.866], [7.395, 4.087, -11.768], [2.352, 6.048, -11.601], [6.08, 8.176, -11.597], [0.504, 9.277, -11.392], [5.28, 2.762, -11.458], [3.498, 8.43, -10.729], [2.144, 3.75, -10.256], [1.112, 7.401, -9.928], [7.479, 5.451, -9.783], [5.92, 1.322, -9.638], [4.057, 10.798, -9.506], [5.67, 6.907, -9.522], [0.115, 10.748, -9.541], [2.078, 1.172, -9.492], [3.658, 5.792, -9.46], [1.902, 8.123, -7.769], [7.701, 4.111, -7.794], [3.853, 4.14, -7.742], [5.787, 2.742, -7.769], [1.943, 2.723, -7.679], [3.878, 9.437, -7.639], [5.828, 8.168, -7.572], [0.032, 9.541, -7.564], [5.795, 6.747, -5.732], [5.75, 1.404, -5.8], [1.936, 6.793, -5.808], [1.926, 1.367, -5.755], [-0.018, 0.058, -5.718], [0.033, 5.417, -5.802], [3.842, 0.003, -5.772], [3.846, 5.431, -5.768], [0.0, 9.519, -3.846], [0.0, 4.08, -3.846], [3.846, 9.519, -3.846], [3.846, 4.08, -3.846], [1.923, 2.72, -3.846], [1.923, 8.159, -3.846], [5.77, 2.72, -3.846], [5.77, 8.159, -3.846], [1.923, 1.36, -1.923], [1.923, 6.8, -1.923], [5.77, 1.36, -1.923], [5.77, 6.8, -1.923], [3.846, 5.44, -1.923], [3.846, 0.0, -1.923], [0.0, 5.44, -1.923], [0.0, 0.0, -1.923], [3.846, 4.08, 0.0], [3.846, 9.519, 0.0], [0.0, 4.08, 0.0], [0.0, 9.519, 0.0], [5.77, 8.159, 0.0], [5.77, 2.72, 0.0], [1.923, 8.159, 0.0], [1.923, 2.72, 0.0], [5.77, 6.8, 1.923], [5.77, 1.36, 1.923], [1.923, 6.8, 1.923], [1.923, 1.36, 1.923], [0.0, 0.0, 1.923], [0.0, 5.44, 1.923], [3.846, 0.0, 1.923], [3.846, 5.44, 1.923], [0.0, 9.519, 3.846], [0.0, 4.08, 3.846], [3.846, 9.519, 3.846], [3.846, 4.08, 3.846], [1.923, 2.72, 3.846], [1.923, 8.159, 3.846], [5.77, 2.72, 3.846], [5.77, 8.159, 3.846], [1.933, 1.319, 5.773], [1.917, 6.842, 5.791], [5.757, 1.322, 5.739], [5.768, 6.828, 5.8], [3.832, 5.483, 5.746], [3.846, -0.041, 5.799], [0.005, 5.471, 5.719], [-0.004, -0.028, 5.802], [0.013, 4.009, 7.527], [5.734, 2.758, 7.577], [3.826, 4.092, 7.626], [1.922, 8.177, 7.757], [7.668, 9.509, 7.766], [3.844, 9.522, 7.775], [1.942, 2.686, 7.692], [5.752, 8.138, 7.787], [0.022, 5.354, 9.377], [5.699, 1.505, 9.529], [1.922, 6.741, 9.632], [7.634, 0.137, 9.602], [3.889, 5.374, 9.585], [5.831, 6.732, 9.704], [3.872, 10.872, 9.738], [1.926, 1.41, 9.716], [0.006, 4.077, 11.315], [5.872, 2.646, 11.594], [3.862, 4.093, 11.581], [1.417, 7.544, 11.817], [6.729, -0.082, 11.777], [4.6, 9.7, 11.775], [1.929, 2.683, 11.769], [1.788, 10.468, 12.022], [4.275, 6.935, 12.009], [7.113, 6.19, 12.247], [6.869, 8.689, 13.425], [4.362, 1.295, 13.413], [1.814, 5.002, 13.424], [1.932, 2.289, 14.184], [5.013, 4.398, 14.154], [7.391, 1.002, 14.167], [4.275, 9.522, 14.204], [2.181, 8.009, 14.401], [7.002, 6.004, 14.621], [7.799, 3.747, 15.807], [2.504, 0.105, 15.661], [5.087, 7.396, 15.751], [5.577, 2.244, 15.788], [0.354, 9.497, 15.794], [3.004, 5.802, 15.789], [0.507, 6.804, 16.749], [3.112, 3.153, 16.486], [5.572, 10.46, 16.432], [5.638, 4.995, 17.644], [0.495, 1.338, 17.672], [3.022, 8.645, 17.677], [0.47, 4.055, 18.496], [3.042, 0.462, 18.381], [5.566, 7.682, 18.461], [5.217, 1.986, 18.538], [7.693, 9.233, 18.517], [2.646, 5.56, 18.537], [7.423, 6.26, 19.944], [2.322, 2.633, 19.902], [4.855, 9.926, 19.856], [4.483, 4.173, 20.002], [7.026, 0.56, 19.998], [1.866, 7.796, 19.951], [7.013, 3.251, 20.802], [1.868, 10.485, 20.699], [4.409, 6.881, 20.746], [4.438, 1.454, 21.888], [6.979, 8.716, 21.815], [1.883, 5.011, 21.91], [7.048, 6.001, 22.678], [1.9, 2.344, 22.674], [4.431, 9.62, 22.562], [4.893, 4.475, 22.735], [7.424, 0.846, 22.721], [2.256, 8.038, 22.69], [7.827, 3.819, 24.251], [2.575, 0.046, 23.978], [5.17, 7.488, 23.991], [5.676, 2.309, 24.217], [0.395, 9.495, 24.164], [3.013, 5.845, 24.234], [0.433, 6.879, 24.986], [3.19, 2.973, 24.989], [5.53, 10.547, 24.958], [5.369, 5.165, 25.892], [0.578, 1.218, 25.958], [3.052, 8.535, 26.047], [0.176, 3.676, 27.129], [3.151, 0.405, 26.657], [5.595, 7.814, 26.728], [5.498, 2.203, 27.114], [7.743, 9.257, 26.902], [2.297, 5.317, 26.874]]}, "structure_relaxed_in_r2scan": {"lattice_angstrom": [[7.693, 0.0, 0.0], [0.0, 10.879, 0.0], [1.922, 3.293, 42.494]], "species": ["Sc", "Sc", "Pt", "Pt", "Sc", "Pt", "Sc", "Sc", "Si", "Sc", "Sc", "Sc", "Si", "Si", "Pt", "Si", "Pt", "Pt", "Sc", "Sc", "Si", "Si", "Si", "Si", "Si", "Si", "Si", "Si", "Si", "Si", "Si", "Si", "Si", "Si", "Si", "Si", "Si", "Si", "Si", "Si", "Si", "Si", "Si", "Si", "Si", "Si", "Si", "Si", "Si", "Si", "Si", "Si", "Si", "Si", "Si", "Si", "Si", "Si", "Si", "Si", "Si", "Si", "Si", "Si", "Si", "Si", "Si", "Si", "Si", "Si", "Si", "Si", "Si", "Si", "Si", "Si", "Si", "Si", "Si", "Si", "Si", "Si", "Si", "Si", "Si", "Si", "Si", "Si", "Si", "Si", "Si", "Si", "Si", "Si", "Si", "Si", "Si", "Si", "Si", "Si", "Si", "Si", "Si", "Si", "Si", "Si", "Si", "Si", "Si", "Si", "Si", "Si", "Si", "Si", "Si", "Sc", "Sc", "Si", "Sc", "Sc", "Sc", "Pt", "Sc", "Sc", "Pt", "Sc", "Pt", "Sc", "Sc", "Sc", "Pt", "Pt", "Pt", "Sc", "Sc", "Sc", "Sc", "Sc", "Sc", "Pt", "Pt", "Pt", "Sc", "Sc", "Sc", "Sc", "Sc", "Sc", "Pt", "Pt", "Pt", "Sc", "Sc", "Sc", "Sc", "Sc", "Sc", "Pt", "Pt", "Pt", "Sc", "Sc", "Sc", "Sc", "Sc", "Sc", "Pt", "Pt", "Pt", "Sc", "Sc", "Sc", "Sc", "Sc", "Sc", "Pt", "Pt", "Pt", "Sc", "Sc", "Sc"], "cartesian_positions_angstrom": [[0.282, 10.006, -14.145], [3.077, 6.739, -14.198], [7.458, 4.33, -14.222], [2.411, 1.038, -14.256], [5.271, 2.76, -14.068], [5.305, 8.067, -13.953], [2.273, 3.816, -13.464], [0.256, 6.889, -13.172], [2.485, 10.268, -12.398], [5.152, 10.715, -12.273], [5.081, 5.486, -12.048], [0.378, 1.43, -11.795], [3.111, 1.738, -11.988], [7.392, 4.029, -11.77], [2.405, 6.018, -11.654], [6.081, 8.236, -11.627], [0.512, 9.304, -11.402], [5.272, 2.709, -11.464], [3.51, 8.418, -10.761], [2.172, 3.673, -10.297], [1.13, 7.398, -9.978], [7.488, 5.447, -9.844], [5.891, 1.276, -9.626], [4.014, 10.781, -9.53], [5.671, 6.919, -9.576], [0.09, 10.721, -9.506], [2.029, 1.155, -9.437], [3.65, 5.803, -9.507], [1.878, 8.084, -7.767], [7.696, 4.133, -7.803], [3.847, 4.172, -7.754], [5.776, 2.761, -7.802], [1.932, 2.733, -7.662], [3.843, 9.432, -7.649], [5.803, 8.158, -7.59], [0.021, 9.509, -7.549], [5.782, 6.749, -5.737], [5.741, 1.415, -5.817], [1.924, 6.79, -5.795], [1.924, 1.364, -5.753], [-0.03, 0.055, -5.727], [0.021, 5.415, -5.798], [3.84, -0.009, -5.78], [3.838, 5.429, -5.765], [0.0, 9.519, -3.846], [0.0, 4.08, -3.846], [3.846, 9.519, -3.846], [3.846, 4.08, -3.846], [1.923, 2.72, -3.846], [1.923, 8.159, -3.846], [5.77, 2.72, -3.846], [5.77, 8.159, -3.846], [1.923, 1.36, -1.923], [1.923, 6.8, -1.923], [5.77, 1.36, -1.923], [5.77, 6.8, -1.923], [3.846, 5.44, -1.923], [3.846, 0.0, -1.923], [0.0, 5.44, -1.923], [0.0, 0.0, -1.923], [3.846, 4.08, 0.0], [3.846, 9.519, 0.0], [0.0, 4.08, 0.0], [0.0, 9.519, 0.0], [5.77, 8.159, 0.0], [5.77, 2.72, 0.0], [1.923, 8.159, 0.0], [1.923, 2.72, 0.0], [5.77, 6.8, 1.923], [5.77, 1.36, 1.923], [1.923, 6.8, 1.923], [1.923, 1.36, 1.923], [0.0, 0.0, 1.923], [0.0, 5.44, 1.923], [3.846, 0.0, 1.923], [3.846, 5.44, 1.923], [0.0, 9.519, 3.846], [0.0, 4.08, 3.846], [3.846, 9.519, 3.846], [3.846, 4.08, 3.846], [1.923, 2.72, 3.846], [1.923, 8.159, 3.846], [5.77, 2.72, 3.846], [5.77, 8.159, 3.846], [1.919, 1.329, 5.768], [1.906, 6.852, 5.792], [5.743, 1.337, 5.748], [5.757, 6.835, 5.793], [3.82, 5.489, 5.74], [3.833, -0.026, 5.789], [-0.003, 5.479, 5.715], [-0.018, -0.012, 5.793], [-0.005, 4.032, 7.535], [5.721, 2.763, 7.602], [3.811, 4.104, 7.62], [1.891, 8.209, 7.747], [7.641, 9.544, 7.76], [3.82, 9.555, 7.769], [1.93, 2.701, 7.678], [5.725, 8.167, 7.755], [-0.036, 5.399, 9.375], [5.697, 1.53, 9.578], [1.88, 6.768, 9.6], [7.632, 0.154, 9.616], [3.867, 5.452, 9.52], [5.793, 6.821, 9.676], [3.878, 10.889, 9.746], [1.927, 1.441, 9.709], [-0.006, 4.082, 11.29], [5.798, 2.725, 11.624], [3.856, 4.177, 11.511], [1.472, 7.538, 11.807], [6.794, -0.195, 11.787], [4.653, 9.718, 11.783], [1.954, 2.718, 11.751], [1.815, 10.454, 12.059], [4.307, 6.947, 11.988], [7.22, 6.172, 12.296], [6.922, 8.612, 13.461], [4.433, 1.23, 13.493], [1.892, 4.988, 13.411], [1.95, 2.219, 14.125], [5.003, 4.362, 14.187], [7.435, 0.892, 14.21], [4.323, 9.463, 14.22], [2.209, 7.95, 14.395], [7.009, 5.94, 14.645], [7.843, 3.71, 15.763], [2.534, 0.034, 15.656], [5.067, 7.325, 15.761], [5.63, 2.202, 15.816], [0.397, 9.438, 15.805], [2.991, 5.749, 15.806], [0.506, 6.762, 16.772], [3.132, 3.097, 16.466], [5.612, 10.397, 16.459], [5.665, 4.941, 17.651], [0.501, 1.315, 17.699], [3.031, 8.607, 17.746], [0.515, 4.039, 18.462], [3.064, 0.447, 18.373], [5.585, 7.683, 18.454], [5.245, 1.96, 18.563], [7.736, 9.222, 18.571], [2.693, 5.54, 18.567], [7.431, 6.237, 19.94], [2.363, 2.619, 19.896], [4.886, 9.923, 19.876], [4.521, 4.138, 20.063], [7.051, 0.542, 20.059], [1.871, 7.755, 20.029], [7.058, 3.237, 20.799], [1.898, 10.486, 20.734], [4.434, 6.876, 20.757], [4.485, 1.448, 21.971], [7.009, 8.702, 21.889], [1.897, 5.017, 21.946], [7.054, 5.967, 22.681], [1.93, 2.335, 22.682], [4.449, 9.606, 22.593], [4.912, 4.456, 22.801], [7.458, 0.849, 22.803], [2.278, 8.048, 22.778], [7.836, 3.818, 24.261], [2.622, 0.078, 24.065], [5.166, 7.436, 24.019], [5.702, 2.302, 24.344], [0.452, 9.519, 24.256], [3.001, 5.829, 24.298], [0.422, 6.867, 25.013], [3.165, 3.027, 25.036], [5.576, 10.466, 24.991], [5.436, 5.108, 25.992], [0.52, 1.243, 26.062], [3.071, 8.521, 26.102], [0.084, 3.723, 27.161], [3.127, 0.39, 26.768], [5.641, 7.797, 26.774], [5.385, 2.091, 27.206], [7.793, 9.251, 27.009], [2.273, 5.326, 26.962]]}}], "notes_on_the_results": {"notes": ["the chemical potentials given are in the middle of the range that the two crystals allow; the search could add or remove atoms at those, as if from a reservoir, and the interface energy includes what that gained; had the two crystals been their only source, with pure elements left over, the same cells would give about 0.2 J/m², or less if those elements reacted in turn", "at electron barriers under 0.11 eV the Fermi level is inside r²SCAN's own conduction band, whose electrons may hold the barrier up", "in all of its cells the two crystals have mixed, so the interface isn't abrupt: the barrier there is that of the mixed layer found, and not of the contact's own crystal and face, and the interface energy includes the heat of that reaction, as far as this thin cell and short search let it go"]}, "run_times": ["structure search with the learned potential PET-MAD, 3 runs (122 to 181 atoms): 620 to 725 s each on 16 vCPUs (AMD EPYC, Intel Xeon).", "r²SCAN relaxation in our DFT code, 3 runs (122 to 181 atoms): 87 to 267 s each on 16 vCPUs (AMD EPYC).", "r²SCAN single point in our DFT code (122 atoms): 237 s on 16 vCPUs (AMD EPYC).", "r²SCAN single point in our DFT code (136 atoms): 122 s on 16 vCPUs (AMD EPYC).", "r²SCAN single point in our DFT code (181 atoms): 183 s on 60 vCPUs (AMD EPYC)."]}